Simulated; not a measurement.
{"formula": "Sr2SnS3F2", "space_group": "Pnma", "property": "vacancy", "of": {"defect": "F vacancy", "charge": 0}, "method": {"name": "r²SCAN supercell, relaxed in a fixed cell", "program": "dft", "known_error": "In 25 pure metals the vacancy's energy was 0.3 eV from the measured one on average and up to 1.1 eV off, and five vacancies other than O's in compounds with a gap were 0.2 to 1.1 eV too low; no alloy or metallic compound was checked, and of magnetic compounds only two oxides, whose O vacancies were 0.3 and 0.9 eV too high."}, "notes": ["It is in a supercell of 128 atoms that repeats every 11.9 Å.", "In the compound the chemical potential of F is at most its element's, and wherever it is lower, the vacancy costs less by as much.", "This functional tends to spread electrons that may really be localised, with a distortion and a deep level, and no starting structure was made to localise a single one.", "Only the neutral defect was calculated, though in a crystal with a gap a charged one may cost less.", "The values leave out spin–orbit coupling.", "The remaining notes are on the crystal's structure and ground state.", "The gap in r²SCAN is typically 20 to 30% too narrow, by our tests."], "structure": {"cell": {"a": 5.967, "b": 18.898, "c": 5.975}, "sites": [["Sr", "8d", 0.2469, 0.073, -0.0024], ["Sn", "4c", 0.343, 0.25, 0.5727], ["S", "4c", 0.2511, 0.25, -0.0238], ["S", "8d", 0.2571, 0.6326, -0.0137], ["F", "8d", 0.0008, 0.4997, 0.2525]], "relaxed_in": "r²SCAN", "starting_structure": "a measured one from the Crystallography Open Database"}, "values": {"formation_energy_with_its_atom_put_in_its_element_eV": 5.99, "the_same_with_no_atom_moved_eV": 6.68, "element_as": "F₂ molecules", "change_of_net_moment_muB": null}, "ground_state": {"method": "r²SCAN", "program": "dft", "energy_above_hull_meV_per_atom": 0, "magnetic_order": "none"}, "notes_on_the_results": {"notes": ["Relaxing moves the nearest atoms: 4 Sr by 0.21 Å outwards; 4 F by 0.11 Å inwards on average.", "It has no moment in this cell, where both spins share an odd number of electrons equally, though a lone vacancy would have at least one unpaired. The crystal's gap in r²SCAN is 2.53 eV, and the vacancy leaves 1.0 electrons in the conduction band or near it. In so small a cell, the vacancy's energy can lie 0.5 eV from a lone one's.", "A learned potential (PET-OMat) gave DFT its first guess, and found no other low minimum by pushing the atoms around this vacancy."]}, "run_times": {"this_property": ["The learned potential PET-OMat, relaxations of a supercell with a vacancy (127 atoms, 1 defect position): 92 s on 16 vCPUs (AMD EPYC).", "r²SCAN relaxation in a fixed cell, 2 runs (3 k-points, 5 steps): 86 s (128 atoms) and 90 s (127 atoms) on 16 vCPUs (Intel Xeon).", "r²SCAN single point, 5 runs: from 23 s (32 atoms, 48 k-points) to 5.0 min (127 atoms, 12 k-points) on 16 vCPUs (Intel Xeon), summing to 10 min.", "r²SCAN single point (32 atoms, 12 k-points): 29 s on 4 vCPUs (Intel Xeon).", "Together these used 3.9 vCPU-hours.", "Its runs, timed or not, include those on the perfect crystal, but not any shared ones behind its element's energy."]}}